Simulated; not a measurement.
{"series": "dissociative adsorption, as the site changes (reaction: Si₃H₈(g) → Si₂H₅* + SiH₃*; crystal: Si; face: (001)-2×1; cover of the other sites: H; site's atoms: Ge and Ge)", "what_changes": "the site", "about": "These values are gathered from the members' own records, and the series may have further members that aren't given here. A pair of members is compared in the methods that have both. The methods disagree on it if two put it in opposite orders, each by more than any stated margin, and it's otherwise too close to tell if one is within that margin. Signs are counted likewise. A percentage is null where the mean size is within the margin. Agreement between methods doesn't show that they're right.", "quantities": [{"quantity": "the barrier from the lowest earlier minimum on the surface to the saddle, in eV", "methods_and_checks": ["Plane-wave PAW DFT on slabs in the DFT code, with no zero-point terms. A learned potential proposed the structures, r²SCAN+rVV10 converged them, and any other method is a single point on those. This sort of step missed our check against measurements. Against 3 measured activation energies of hydrides' and HCl's sticking on Si(001) and Ge(001), with zero-point terms added and the lowest of our mechanisms for each, r²SCAN+rVV10 was off by 0.33 eV on average (98% of their mean size), and too low in each. On the same structures the error was 0.26 eV (77%) in HSE06-D3(BJ), 0.21 eV (62%) in rev-vdW-DF2, 0.19 eV (57%) in RPBE. An apparent activation energy of sticking is only a rough measure of the saddle's energy from the gas. RPBE has no dispersion term, so can put a state that dispersion binds, as it does a large adsorbed molecule, far too high. The methods' agreement is therefore also counted without it."], "members": [{"member": "at neighbouring atoms of two dimers in one row (bare Ge and bare Ge)", "r²SCAN+rVV10": 0.24, "HSE06-D3(BJ)": 0.31, "rev-vdW-DF2": 0.31, "RPBE": 0.48}, {"member": "at the two atoms of one dimer (bare Ge and bare Ge)", "r²SCAN+rVV10": 0.4, "HSE06-D3(BJ)": 0.29, "rev-vdW-DF2": 0.42, "RPBE": 0.79, "ωB97M-V": 0.37}], "agreement": {"margin": 0.03, "all methods but RPBE": {"on_each_member's_sign": {"agree": 2, "disagree": 0}, "on_each_pair's_order": {"agree": 0, "disagree": 0, "too_close_to_tell": 1}}, "all methods": {"on_each_member's_sign": {"agree": 2, "disagree": 0}, "on_each_pair's_order": {"agree": 0, "disagree": 0, "too_close_to_tell": 1}}, "HSE06-D3(BJ) against r²SCAN+rVV10": {"on_each_member's_sign": {"agree": 2, "disagree": 0}, "on_each_pair's_order": {"agree": 0, "disagree": 0, "too_close_to_tell": 1}, "mean_difference": -0.02, "mean_absolute_difference_as_percent_of_the_mean_size": 28.1, "mean_absolute_difference_in_changes_between_members_as_percent_of_their_mean_size": 112.5}, "rev-vdW-DF2 against r²SCAN+rVV10": {"on_each_member's_sign": {"agree": 2, "disagree": 0}, "on_each_pair's_order": {"agree": 1, "disagree": 0}, "mean_difference": 0.045, "mean_absolute_difference_as_percent_of_the_mean_size": 14.1, "mean_absolute_difference_in_changes_between_members_as_percent_of_their_mean_size": 31.3}, "RPBE against r²SCAN+rVV10": {"on_each_member's_sign": {"agree": 2, "disagree": 0}, "on_each_pair's_order": {"agree": 1, "disagree": 0}, "mean_difference": 0.315, "mean_absolute_difference_as_percent_of_the_mean_size": 98.4, "mean_absolute_difference_in_changes_between_members_as_percent_of_their_mean_size": 93.7}}}, {"quantity": "the largest rise on the whole way from the reactants to the products, any desorption included, in eV", "methods_and_checks": ["Plane-wave PAW DFT on slabs in the DFT code, with no zero-point terms. A learned potential proposed the structures, r²SCAN+rVV10 converged them, and any other method is a single point on those. This sort of step missed our check against measurements. Against 3 measured activation energies of hydrides' and HCl's sticking on Si(001) and Ge(001), with zero-point terms added and the lowest of our mechanisms for each, r²SCAN+rVV10 was off by 0.33 eV on average (98% of their mean size), and too low in each. On the same structures the error was 0.26 eV (77%) in HSE06-D3(BJ), 0.21 eV (62%) in rev-vdW-DF2, 0.19 eV (57%) in RPBE. An apparent activation energy of sticking is only a rough measure of the saddle's energy from the gas. RPBE has no dispersion term, so can put a state that dispersion binds, as it does a large adsorbed molecule, far too high. The methods' agreement is therefore also counted without it."], "members": [{"member": "at neighbouring atoms of two dimers in one row (bare Ge and bare Ge)", "r²SCAN+rVV10": 0.24, "HSE06-D3(BJ)": 0.31, "rev-vdW-DF2": 0.31, "RPBE": 0.62}, {"member": "at the two atoms of one dimer (bare Ge and bare Ge)", "r²SCAN+rVV10": 0.4, "HSE06-D3(BJ)": 0.29, "rev-vdW-DF2": 0.42, "RPBE": 1.0, "ωB97M-V": 0.37}], "agreement": {"margin": 0.03, "all methods but RPBE": {"on_each_member's_sign": {"agree": 2, "disagree": 0}, "on_each_pair's_order": {"agree": 0, "disagree": 0, "too_close_to_tell": 1}}, "all methods": {"on_each_member's_sign": {"agree": 2, "disagree": 0}, "on_each_pair's_order": {"agree": 0, "disagree": 0, "too_close_to_tell": 1}}, "HSE06-D3(BJ) against r²SCAN+rVV10": {"on_each_member's_sign": {"agree": 2, "disagree": 0}, "on_each_pair's_order": {"agree": 0, "disagree": 0, "too_close_to_tell": 1}, "mean_difference": -0.02, "mean_absolute_difference_as_percent_of_the_mean_size": 28.1, "mean_absolute_difference_in_changes_between_members_as_percent_of_their_mean_size": 112.5}, "rev-vdW-DF2 against r²SCAN+rVV10": {"on_each_member's_sign": {"agree": 2, "disagree": 0}, "on_each_pair's_order": {"agree": 1, "disagree": 0}, "mean_difference": 0.045, "mean_absolute_difference_as_percent_of_the_mean_size": 14.1, "mean_absolute_difference_in_changes_between_members_as_percent_of_their_mean_size": 31.3}, "RPBE against r²SCAN+rVV10": {"on_each_member's_sign": {"agree": 2, "disagree": 0}, "on_each_pair's_order": {"agree": 1, "disagree": 0}, "mean_difference": 0.49, "mean_absolute_difference_as_percent_of_the_mean_size": 153.1, "mean_absolute_difference_in_changes_between_members_as_percent_of_their_mean_size": 137.5}}}, {"quantity": "the saddle's energy from the gas, in eV", "methods_and_checks": ["Plane-wave PAW DFT on slabs in the DFT code, with no zero-point terms. A learned potential proposed the structures, r²SCAN+rVV10 converged them, and any other method is a single point on those. This sort of step missed our check against measurements. Against 3 measured activation energies of hydrides' and HCl's sticking on Si(001) and Ge(001), with zero-point terms added and the lowest of our mechanisms for each, r²SCAN+rVV10 was off by 0.33 eV on average (98% of their mean size), and too low in each. On the same structures the error was 0.26 eV (77%) in HSE06-D3(BJ), 0.21 eV (62%) in rev-vdW-DF2, 0.19 eV (57%) in RPBE. An apparent activation energy of sticking is only a rough measure of the saddle's energy from the gas. RPBE has no dispersion term, so can put a state that dispersion binds, as it does a large adsorbed molecule, far too high. The methods' agreement is therefore also counted without it."], "members": [{"member": "at neighbouring atoms of two dimers in one row (bare Ge and bare Ge)", "r²SCAN+rVV10": -0.3, "HSE06-D3(BJ)": -0.48, "rev-vdW-DF2": -0.38, "RPBE": 0.62}, {"member": "at the two atoms of one dimer (bare Ge and bare Ge)", "r²SCAN+rVV10": -0.16, "HSE06-D3(BJ)": -0.49, "rev-vdW-DF2": -0.14, "RPBE": 1.0, "ωB97M-V": -0.32}], "agreement": {"margin": 0.03, "all methods but RPBE": {"on_each_member's_sign": {"agree": 2, "disagree": 0}, "on_each_pair's_order": {"agree": 0, "disagree": 0, "too_close_to_tell": 1}}, "all methods": {"on_each_member's_sign": {"agree": 0, "disagree": 2}, "on_each_pair's_order": {"agree": 0, "disagree": 0, "too_close_to_tell": 1}}, "HSE06-D3(BJ) against r²SCAN+rVV10": {"on_each_member's_sign": {"agree": 2, "disagree": 0}, "on_each_pair's_order": {"agree": 0, "disagree": 0, "too_close_to_tell": 1}, "mean_difference": -0.255, "mean_absolute_difference_as_percent_of_the_mean_size": 110.9, "mean_absolute_difference_in_changes_between_members_as_percent_of_their_mean_size": 107.1}, "rev-vdW-DF2 against r²SCAN+rVV10": {"on_each_member's_sign": {"agree": 2, "disagree": 0}, "on_each_pair's_order": {"agree": 1, "disagree": 0}, "mean_difference": -0.03, "mean_absolute_difference_as_percent_of_the_mean_size": 21.7, "mean_absolute_difference_in_changes_between_members_as_percent_of_their_mean_size": 71.4}, "RPBE against r²SCAN+rVV10": {"on_each_member's_sign": {"agree": 0, "disagree": 2}, "on_each_pair's_order": {"agree": 1, "disagree": 0}, "mean_difference": 1.04, "mean_absolute_difference_as_percent_of_the_mean_size": 452.2, "mean_absolute_difference_in_changes_between_members_as_percent_of_their_mean_size": 171.4}}}, {"quantity": "the adsorption energy, in eV", "methods_and_checks": ["Plane-wave PAW DFT on slabs in the DFT code, with no zero-point terms. A learned potential proposed the structures, r²SCAN+rVV10 converged them, and any other method is a single point on those. This sort of step missed our check against measurements. Against 3 measured activation energies of hydrides' and HCl's sticking on Si(001) and Ge(001), with zero-point terms added and the lowest of our mechanisms for each, r²SCAN+rVV10 was off by 0.33 eV on average (98% of their mean size), and too low in each. On the same structures the error was 0.26 eV (77%) in HSE06-D3(BJ), 0.21 eV (62%) in rev-vdW-DF2, 0.19 eV (57%) in RPBE. An apparent activation energy of sticking is only a rough measure of the saddle's energy from the gas. RPBE has no dispersion term, so can put a state that dispersion binds, as it does a large adsorbed molecule, far too high. The methods' agreement is therefore also counted without it."], "members": [{"member": "at neighbouring atoms of two dimers in one row (bare Ge and bare Ge)", "r²SCAN+rVV10": -0.54, "HSE06-D3(BJ)": -0.79, "rev-vdW-DF2": -0.7, "RPBE": 0.14}, {"member": "at the two atoms of one dimer (bare Ge and bare Ge)", "r²SCAN+rVV10": -0.57, "HSE06-D3(BJ)": -0.78, "rev-vdW-DF2": -0.56, "RPBE": 0.21, "ωB97M-V": -0.69}], "agreement": {"margin": 0.03, "all methods but RPBE": {"on_each_member's_sign": {"agree": 2, "disagree": 0}, "on_each_pair's_order": {"agree": 0, "disagree": 0, "too_close_to_tell": 1}}, "all methods": {"on_each_member's_sign": {"agree": 0, "disagree": 2}, "on_each_pair's_order": {"agree": 0, "disagree": 0, "too_close_to_tell": 1}}, "HSE06-D3(BJ) against r²SCAN+rVV10": {"on_each_member's_sign": {"agree": 2, "disagree": 0}, "on_each_pair's_order": {"agree": 0, "disagree": 0, "too_close_to_tell": 1}, "mean_difference": -0.23, "mean_absolute_difference_as_percent_of_the_mean_size": 41.4, "mean_absolute_difference_in_changes_between_members_as_percent_of_their_mean_size": null}, "rev-vdW-DF2 against r²SCAN+rVV10": {"on_each_member's_sign": {"agree": 2, "disagree": 0}, "on_each_pair's_order": {"agree": 0, "disagree": 0, "too_close_to_tell": 1}, "mean_difference": -0.075, "mean_absolute_difference_as_percent_of_the_mean_size": 15.3, "mean_absolute_difference_in_changes_between_members_as_percent_of_their_mean_size": null}, "RPBE against r²SCAN+rVV10": {"on_each_member's_sign": {"agree": 0, "disagree": 2}, "on_each_pair's_order": {"agree": 0, "disagree": 0, "too_close_to_tell": 1}, "mean_difference": 0.73, "mean_absolute_difference_as_percent_of_the_mean_size": 131.5, "mean_absolute_difference_in_changes_between_members_as_percent_of_their_mean_size": null}}}, {"quantity": "the reaction energy, in eV", "methods_and_checks": ["Plane-wave PAW DFT on slabs in the DFT code, with no zero-point terms. A learned potential proposed the structures, r²SCAN+rVV10 converged them, and any other method is a single point on those. This sort of step missed our check against measurements. Against 3 measured activation energies of hydrides' and HCl's sticking on Si(001) and Ge(001), with zero-point terms added and the lowest of our mechanisms for each, r²SCAN+rVV10 was off by 0.33 eV on average (98% of their mean size), and too low in each. On the same structures the error was 0.26 eV (77%) in HSE06-D3(BJ), 0.21 eV (62%) in rev-vdW-DF2, 0.19 eV (57%) in RPBE. An apparent activation energy of sticking is only a rough measure of the saddle's energy from the gas. RPBE has no dispersion term, so can put a state that dispersion binds, as it does a large adsorbed molecule, far too high. The methods' agreement is therefore also counted without it."], "members": [{"member": "at neighbouring atoms of two dimers in one row (bare Ge and bare Ge)", "r²SCAN+rVV10": -2.5, "HSE06-D3(BJ)": -2.79, "rev-vdW-DF2": -2.4, "RPBE": -1.61}, {"member": "at the two atoms of one dimer (bare Ge and bare Ge)", "r²SCAN+rVV10": -2.31, "HSE06-D3(BJ)": -2.57, "rev-vdW-DF2": -2.04, "RPBE": -1.25, "ωB97M-V": -2.51}], "agreement": {"margin": 0.03, "all methods but RPBE": {"on_each_member's_sign": {"agree": 2, "disagree": 0}, "on_each_pair's_order": {"agree": 1, "disagree": 0}}, "all methods": {"on_each_member's_sign": {"agree": 2, "disagree": 0}, "on_each_pair's_order": {"agree": 1, "disagree": 0}}, "HSE06-D3(BJ) against r²SCAN+rVV10": {"on_each_member's_sign": {"agree": 2, "disagree": 0}, "on_each_pair's_order": {"agree": 1, "disagree": 0}, "mean_difference": -0.275, "mean_absolute_difference_as_percent_of_the_mean_size": 11.4, "mean_absolute_difference_in_changes_between_members_as_percent_of_their_mean_size": 15.8}, "rev-vdW-DF2 against r²SCAN+rVV10": {"on_each_member's_sign": {"agree": 2, "disagree": 0}, "on_each_pair's_order": {"agree": 1, "disagree": 0}, "mean_difference": 0.185, "mean_absolute_difference_as_percent_of_the_mean_size": 7.7, "mean_absolute_difference_in_changes_between_members_as_percent_of_their_mean_size": 89.5}, "RPBE against r²SCAN+rVV10": {"on_each_member's_sign": {"agree": 2, "disagree": 0}, "on_each_pair's_order": {"agree": 1, "disagree": 0}, "mean_difference": 0.975, "mean_absolute_difference_as_percent_of_the_mean_size": 40.5, "mean_absolute_difference_in_changes_between_members_as_percent_of_their_mean_size": 89.5}}}]}